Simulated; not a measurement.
{"formula": "Ca3ZnMnO6", "space_group": "R-3c", "property": "magnetic ground state among collinear orders", "method": {"name": "r²SCAN+U (U = 1.7 eV on Mn)", "program": "dft", "known_error": "On oxides and halides with a U in our tests, it told rightly whether a magnet has a net moment or is an antiferromagnet in 158 of 184, missed measured ordered moments by 0.3 μB on average, and gave an order to 10 of 11 that really have none."}, "notes": ["The moments are spins alone, and a site's is that within a sphere whose radius is about 0.4 of its atom's shortest bond.", "In our tests on oxides, the gap in r²SCAN with a U missed measured ones by 0.5 eV on average, and was about as often too wide as too narrow."], "caution": "Some of these results are doubtful; see the notes after them.", "structure": {"cell": {"a": 9.116, "c": 10.588}, "sites": [["Ca", "18e", 0.3624, 0, 0.25], ["Zn", "6a", 0, 0, 0.25], ["Mn", "6b", 0, 0, 0], ["O", "36f", 0.0248, 0.1787, 0.3924]], "relaxed_in": "r²SCAN+U (U = 1.7 eV on Mn)", "starting_structure": "a calculated one from the Materials Project"}, "values": {"magnetic_order": "antiferromagnetic", "kind_of_order_is_decided_in_this_method": true, "net_moment_μB_per_formula_unit": 0.0, "site_moments_μB": {"Mn": [2.58, -2.58]}, "list_of_orders": [{"order": "the ground state's order (spins opposed in all of the Mn–Mn pairs at 5.29 Å, all at 5.55 Å and none at 6.34 Å)", "energy_meV_per_magnetic_atom": -5.8}, {"order": "spins opposed in all of the Mn–Mn pairs at 5.29 Å, 1/3 at 5.55 Å and 2/3 at 6.34 Å", "energy_meV_per_magnetic_atom": -4.2}, {"order": "spins opposed in half of the Mn–Mn pairs at 5.29 Å, half at 5.55 Å and 1/3 at 6.34 Å", "energy_meV_per_magnetic_atom": -2.7}, {"order": "spins opposed in half of the Mn–Mn pairs at 5.29 Å, half at 5.55 Å and all at 6.34 Å", "energy_meV_per_magnetic_atom": -2.3}, {"order": "parallel spins", "energy_meV_per_magnetic_atom": 0}]}, "measured": ["The measured magnetic order is antiferromagnetic, with k = 0, at 5 K, by neutron diffraction, on a powder (Lee et al., arXiv:2502.04919, 2025).", "The measured ordered moment of its Mn atoms is 2.36 μB, at 5 K, by neutron diffraction, on a powder (Lee et al., arXiv:2502.04919, 2025).", "A real order can be non-collinear, or repeat over a longer distance than any of the few arrangements that are calculated.", "An ordered moment that is measured by neutrons includes the orbital part, and in an antiferromagnet is lowered by zero-point fluctuations of the spins, while a calculated one is the spin within a sphere."], "ground_state": {"method": "r²SCAN+U", "program": "dft", "energy_above_hull_meV_per_atom": 0}, "notes_on_the_results": {"notes": ["By their coarse meshes of k-points, the list's energies can be several meV off.", "Spins are opposed in all of the Mn–Mn pairs at 5.29 Å and in all at 5.55 Å. The spins form alternating (101) layers, 3.2 Å apart.", "This is the lowest state found from seven collinear starts. The list's distances and energies, per Mn, are from rougher runs with fewer k-points, on the structure relaxed from parallel spins. With the full k-points, and relaxed only where that promised a gain, this state lies 5.8 meV per Mn below parallel spins. The list leaves out further states, from −0.6 up."]}}